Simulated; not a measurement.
{"material": "amorphous SiO₂/largely crystalline HfO₂ with an oxide layer of 75% B and 25% Pm", "family": "dipole layers between amorphous silica and largely crystalline hafnia", "design": {"dopant": "B", "codopant": "Pm", "share": 25}, "added_cations_1e14_per_cm2": {"B": 5.44, "Pm": 1.81}, "method": "Learned potentials made this structure. NEP89 quenched the two films, and PET-MAD relaxed them, and then, with every mass set to 25 u, melted the middle of the stack at 5000 K, held it at 3200 K for 4.5 ps, cooled it to 1400 K in 9 ps and then to 100 K, and relaxed it. r²SCAN in our DFT code at 500 eV (PAW, Γ point, dipole correction) then relaxed it for up to 12 steps, towards 0.12 eV/Å. Atoms tagged 0 stayed where the potentials put them, and those tagged 2 moved as one body. The undoped stacks' and crystalline oxides' values were calculated beforehand in our DFT code, with the same PAW files. A threshold shift is the vacuum step of a blank, which is the same stack with a layer of HfO₂, less this stack's. The learned potential is poor for open 4f shells, so it melted La in place of Pm, and only the DFT relaxation tells the two apart. There Pm is trivalent, with its 4f electrons held in the core, so their levels are left out of the gap.", "check_against_measurements": "This method missed its check: for six elements, differences between mean shifts were 0.32 V off, where 0.25 was allowed and predicting no change gives 0.44. That supports a large change's direction, and not its size. The other quantities are unchecked. No measured shift was compared for B. No measured shift was compared for Pm.", "limits": "There is no silicon channel, gate metal or fixed charge, and the layer was put at the interface by hand. The potentials have no explicit long-range electrostatics. PET-MAD's energies favour large dipoles more than r²SCAN's do, so it probably exaggerates differences between layers. The slab's free faces can set its gap. The melt's height is fixed by an assumed volume for each oxide, which the added thickness mostly repeats.", "note": "This is one small glass. Its step scatters from glass to glass by 0.6 to 1.2 V, depending on the layer, so only the mean of many is a prediction. A state's shares are as our DFT code divides it among the atoms, and another division would give other shares.", "caution": "Some of these results are doubtful; see the notes after them.", "zero_of_the_shifts": "The blank only adds HfO₂ to HfO₂, which should shift nothing, yet its vacuum step lies 0.26 ± 0.05 V from that of the stack with no layer, for an unknown cause. So the zero of these shifts is unsure by about that much, and those from the blank were mostly more negative than the measured ones.", "threshold_shift_of_all_cells_V": {"mean": -0.311, "standard_error": 0.077, "cells": 128, "mean_from_the_stack_with_no_layer": -0.047}, "r2SCAN": {"vacuum_step_hafnia_less_silica_eV": -1.152, "slab_gap_eV": 4.392, "highest_filled_state_shares": {"Si": 0.0, "O": 0.93, "Hf": 0.01, "B": 0.03, "Pm": 0.03}, "lowest_empty_state_shares": {"Si": 0.0, "O": 0.4, "Hf": 0.6, "B": 0.0, "Pm": 0.0}, "threshold_shift_V": -0.7, "largest_force_left_eV_per_angstrom": 0.086, "dopants": {"B": {"effective_coordination_number": 2.95, "oxygen_bond_angstrom": 1.368, "share_of_its_oxygens_on_Si": 0.29, "share_of_its_oxygens_on_Hf": 0.59}, "Pm": {"effective_coordination_number": 6.04, "oxygen_bond_angstrom": 2.411, "share_of_its_oxygens_on_Si": 0.08, "share_of_its_oxygens_on_Hf": 0.77}}, "Si_O_Si_bridges": 45, "oxygens_on_one_Si": 6, "O_O_bonds": 0}, "structure_from_the_learned_potentials": {"cell_angstrom": [10.5, 10.5, 29.0], "elements": "Si Si Si O O O O O Si O O O O O O O O O Si O Si O O O Si O O O O O Si O Si O O Si Si O Si Si Si O O O Si O O O Si O O Si O Si Si O O O O O O O O Si O O O Si Si O Si Si Hf O O Hf Hf O Hf O O O O O O Hf O Hf O Hf Hf O O Hf Hf O O O O Hf O O Hf O O O O Hf Hf Hf O Hf O O O O O Hf O O O O O Hf O Hf Hf O Hf O O O Hf O Hf O O O O O Hf O O O B Pm B O B O Pm O B O O B O O B O O O O O", "tags": "10100011001001011011010010101011010110001111011001101101000110010101100012212221222112122222121212221112112111221111212111212122111122222121112111111111111111111111", "positions_angstrom": [[5.092, 7.881, 11.609], [5.356, 6.507, 5.997], [5.556, 1.606, 9.289], [4.18, 5.397, 5.836], [1.628, 4.806, 5.765], [1.114, 8.47, 7.931], [5.101, 2.63, 10.421], [6.336, 4.047, 12.418], [8.049, 5.33, 6.209], [6.78, 2.412, 8.662], [1.563, 1.228, 10.85], [6.089, 2.103, 6.145], [2.906, 4.525, 8.061], [3.973, 2.986, 12.55], [0.042, 10.028, 6.133], [8.063, 9.988, 11.543], [6.53, 5.482, 14.641], [6.75, 5.894, 5.404], [2.796, 5.583, 9.336], [5.61, 9.315, 12.237], [1.043, 8.726, 6.339], [5.371, 7.928, 10.003], [2.514, 9.02, 5.78], [9.442, 9.755, 8.465], [0.46, 1.76, 9.7], [4.476, 9.098, 7.684], [3.492, 7.758, 11.927], [7.927, 3.803, 6.718], [3.301, 1.38, 15.376], [8.487, 1.21, 6.914], [0.13, 4.696, 10.481], [2.394, 9.987, 12.678], [0.017, 8.71, 9.089], [10.194, 4.792, 12.041], [3.513, 2.834, 6.124], [1.409, 0.744, 12.437], [9.593, 10.411, 11.258], [0.571, 7.324, 5.679], [4.574, 1.642, 6.497], [4.758, 7.742, 8.517], [5.469, 2.736, 11.984], [9.538, 1.243, 10.309], [6.017, 0.238, 10.029], [6.199, 1.336, 12.434], [0.358, 5.767, 6.118], [0.674, 3.33, 9.841], [0.18, 9.346, 10.579], [5.62, 6.753, 7.58], [9.351, 6.058, 8.644], [3.635, 5.025, 10.664], [9.18, 4.94, 9.766], [4.083, 9.208, 6.103], [6.057, 6.754, 12.275], [3.396, 4.492, 12.22], [9.804, 0.37, 7.337], [9.645, 7.411, 9.421], [4.896, 7.964, 5.378], [0.142, 5.61, 7.739], [4.504, 1.344, 8.101], [10.351, 0.292, 12.63], [4.225, 5.382, 13.296], [0.369, 1.413, 8.041], [4.37, 0.25, 5.679], [5.85, 5.423, 13.194], [9.456, 5.36, 5.382], [1.313, 5.752, 10.034], [3.315, 7.041, 8.684], [2.47, 8.403, 13.058], [6.522, 10.474, 11.549], [8.207, 6.273, 7.53], [3.06, 4.377, 6.437], [7.349, 2.369, 7.126], [6.212, 7.759, 18.003], [9.916, 5.198, 23.566], [6.419, 8.005, 23.621], [8.194, 0.352, 19.417], [1.169, 9.156, 23.19], [9.918, 10.448, 23.567], [8.166, 3.906, 23.195], [8.114, 6.873, 18.141], [1.168, 7.686, 21.799], [1.166, 5.162, 21.608], [2.916, 5.198, 23.561], [7.12, 4.095, 16.531], [8.08, 1.681, 17.982], [2.918, 1.322, 22.091], [1.39, 0.764, 17.659], [8.169, 9.155, 23.194], [6.414, 2.756, 23.622], [6.417, 1.319, 22.096], [1.167, 3.906, 23.189], [8.165, 2.435, 21.808], [6.669, 3.946, 19.23], [2.918, 6.572, 22.091], [8.142, 5.31, 19.476], [4.676, 10.412, 21.609], [6.731, 9.454, 18.903], [2.918, 8.008, 23.617], [4.673, 5.162, 21.61], [4.668, 3.906, 23.192], [4.806, 6.213, 17.86], [4.429, 3.413, 18.131], [1.02, 10.475, 19.383], [8.168, 7.685, 21.805], [10.314, 7.885, 16.331], [8.42, 8.051, 14.343], [8.167, 5.159, 21.611], [2.943, 7.276, 18.098], [10.064, 6.975, 14.678], [10.131, 7.643, 18.245], [4.67, 7.686, 21.803], [9.915, 1.32, 22.094], [2.959, 5.954, 19.821], [9.923, 6.416, 20.022], [1.52, 8.568, 18.826], [6.335, 6.431, 19.944], [8.167, 10.41, 21.612], [6.315, 2.569, 17.63], [6.417, 5.196, 23.568], [9.984, 1.199, 20.033], [0.346, 5.084, 14.308], [1.102, 6.147, 18.006], [1.166, 10.411, 21.607], [2.843, 2.085, 17.484], [9.921, 8.008, 23.617], [4.796, 10.406, 19.461], [4.671, 9.156, 23.192], [1.165, 2.435, 21.8], [0.975, 4.858, 19.47], [4.169, 8.52, 16.619], [6.334, 1.215, 19.99], [9.637, 4.189, 18.739], [6.419, 6.57, 22.095], [4.668, 2.437, 21.802], [9.917, 6.571, 22.093], [6.418, 10.446, 23.57], [2.919, 10.449, 23.56], [7.566, 10.235, 14.747], [2.916, 2.758, 23.615], [2.55, 6.963, 16.086], [4.843, 4.964, 19.41], [2.954, 0.823, 19.855], [9.918, 2.758, 23.619], [9.616, 9.459, 18.908], [0.64, 4.767, 13.051], [9.853, 3.343, 16.432], [3.374, 7.902, 15.656], [6.522, 1.572, 15.756], [7.681, 8.869, 15.115], [1.657, 2.858, 15.836], [5.035, 10.327, 15.291], [8.74, 5.467, 15.57], [7.728, 1.059, 15.264], [1.803, 3.34, 18.638], [4.375, 8.506, 19.09], [7.454, 5.033, 15.582], [3.47, 8.454, 14.388], [6.833, 8.49, 16.146], [2.192, 2.026, 14.877], [1.072, 7.712, 13.414], [1.875, 4.424, 12.598], [4.728, 0.901, 17.652], [1.646, 1.823, 13.63], [8.866, 1.731, 15.231]]}, "structure_after_r2SCAN": {"cell_angstrom": [10.5, 10.5, 29.0], "elements": "Si Si Si O O O O O Si O O O O O O O O O Si O Si O O O Si O O O O O Si O Si O O Si Si O Si Si Si O O O Si O O O Si O O Si O Si Si O O O O O O O O Si O O O Si Si O Si Si Hf O O Hf Hf O Hf O O O O O O Hf O Hf O Hf Hf O O Hf Hf O O O O Hf O O Hf O O O O Hf Hf Hf O Hf O O O O O Hf O O O O O Hf O Hf Hf O Hf O O O Hf O Hf O O O O O Hf O O O B Pm B O B O Pm O B O O B O O B O O O O O", "tags": "10100011001001011011010010101011010110001111011001101101000110010101100012212221222112122222121212221112112111221111212111212122111122222121112111111111111111111111", "positions_angstrom": [[5.317, 7.877, 11.514], [5.356, 6.507, 5.997], [5.575, 1.571, 9.273], [4.18, 5.397, 5.836], [1.628, 4.806, 5.765], [1.114, 8.47, 7.931], [5.1, 2.561, 10.418], [6.506, 4.048, 12.265], [8.049, 5.33, 6.209], [6.78, 2.412, 8.662], [1.677, 1.259, 10.686], [6.089, 2.103, 6.145], [2.906, 4.525, 8.061], [4.161, 3.038, 12.57], [0.042, 10.028, 6.133], [8.195, 9.994, 11.485], [6.712, 5.473, 14.497], [6.75, 5.894, 5.404], [2.84, 5.58, 9.327], [5.798, 9.299, 12.192], [1.043, 8.726, 6.339], [5.526, 7.952, 9.912], [2.514, 9.02, 5.78], [9.442, 9.755, 8.465], [0.507, 1.805, 9.655], [4.476, 9.098, 7.684], [3.724, 7.717, 11.773], [7.927, 3.803, 6.718], [3.692, 1.444, 15.06], [8.487, 1.21, 6.914], [0.186, 4.736, 10.48], [2.599, 9.995, 12.318], [0.017, 8.71, 9.089], [10.336, 4.878, 12.069], [3.513, 2.834, 6.124], [1.597, 0.747, 12.257], [9.718, 10.437, 11.244], [0.571, 7.324, 5.679], [4.574, 1.642, 6.497], [4.758, 7.742, 8.517], [5.607, 2.733, 11.933], [9.618, 1.282, 10.323], [6.11, 0.216, 9.98], [6.335, 1.331, 12.373], [0.358, 5.767, 6.118], [0.689, 3.375, 9.811], [0.26, 9.352, 10.546], [5.62, 6.753, 7.58], [9.351, 6.058, 8.644], [3.765, 5.024, 10.582], [9.215, 4.971, 9.803], [4.083, 9.208, 6.103], [6.298, 6.744, 12.129], [3.578, 4.515, 12.145], [9.804, 0.37, 7.337], [9.643, 7.416, 9.416], [4.896, 7.964, 5.378], [0.142, 5.61, 7.739], [4.504, 1.344, 8.101], [10.555, 0.304, 12.567], [4.42, 5.441, 13.172], [0.369, 1.413, 8.041], [4.37, 0.25, 5.679], [6.045, 5.426, 13.049], [9.456, 5.36, 5.382], [1.373, 5.778, 10.031], [3.315, 7.041, 8.684], [2.735, 8.472, 12.836], [6.664, 10.476, 11.484], [8.207, 6.273, 7.53], [3.06, 4.377, 6.437], [7.349, 2.369, 7.126], [6.619, 7.804, 17.598], [10.347, 5.228, 23.127], [6.851, 8.035, 23.182], [8.637, 0.37, 18.982], [1.601, 9.186, 22.751], [10.349, 10.478, 23.128], [8.598, 3.935, 22.756], [8.534, 6.922, 17.703], [1.599, 7.716, 21.361], [1.598, 5.192, 21.169], [3.348, 5.228, 23.122], [7.597, 4.194, 16.35], [8.514, 1.655, 17.523], [3.349, 1.352, 21.652], [1.874, 0.695, 17.249], [8.601, 9.185, 22.756], [6.846, 2.785, 23.183], [6.848, 1.349, 21.658], [1.598, 3.936, 22.751], [8.597, 2.464, 21.369], [7.079, 3.958, 18.919], [3.35, 6.602, 21.653], [8.556, 5.329, 19.004], [5.107, 10.441, 21.17], [7.146, 9.467, 18.544], [3.35, 8.038, 23.178], [5.104, 5.192, 21.171], [5.099, 3.936, 22.753], [5.236, 6.238, 17.455], [4.857, 3.429, 17.764], [1.44, 10.483, 18.97], [8.6, 7.715, 21.367], [10.705, 7.975, 15.945], [8.786, 8.262, 13.974], [8.598, 5.189, 21.172], [3.37, 7.301, 17.721], [10.327, 7.06, 14.349], [10.559, 7.67, 17.852], [5.102, 7.716, 21.364], [10.347, 1.35, 21.655], [3.381, 5.977, 19.404], [10.327, 6.425, 19.588], [1.935, 8.573, 18.445], [6.773, 6.468, 19.51], [8.598, 10.44, 21.173], [6.736, 2.558, 17.342], [6.848, 5.226, 23.13], [10.411, 1.233, 19.599], [0.726, 5.111, 14.268], [1.53, 6.176, 17.581], [1.597, 10.441, 21.169], [3.254, 2.094, 17.169], [10.352, 8.037, 23.179], [5.229, 10.41, 19.06], [5.103, 9.186, 22.753], [1.597, 2.465, 21.362], [1.394, 4.886, 19.043], [4.64, 8.593, 16.272], [6.763, 1.274, 19.525], [10.067, 4.257, 18.212], [6.85, 6.599, 21.656], [5.1, 2.466, 21.363], [10.348, 6.601, 21.654], [6.85, 10.476, 23.132], [3.35, 10.478, 23.121], [7.868, 10.439, 14.396], [3.347, 2.788, 23.177], [3.021, 7.03, 15.711], [5.27, 4.994, 19.003], [3.391, 0.87, 19.424], [10.349, 2.787, 23.18], [10.05, 9.483, 18.5], [0.878, 4.786, 12.984], [10.191, 3.54, 15.941], [3.79, 8.033, 15.33], [6.827, 1.774, 15.376], [8.039, 9.074, 14.743], [1.977, 2.861, 15.584], [5.428, 10.442, 15.044], [9.006, 5.579, 15.146], [8.033, 1.299, 14.853], [2.253, 3.335, 18.356], [4.792, 8.518, 18.723], [7.753, 5.09, 15.328], [3.745, 8.711, 14.131], [7.214, 8.669, 15.775], [2.529, 2.038, 14.63], [1.367, 7.722, 13.151], [2.04, 4.386, 12.428], [5.172, 0.896, 17.257], [1.918, 1.804, 13.425], [9.144, 2.004, 14.74]]}, "notes_on_the_results": {"known_limit": "Where our DFT code holds a lanthanide's 4f shell in the core, it uses pslibrary's PAW files with an added f projector. That projector was set by agreement with VASP, so a repeat in VASP isn't wholly independent. "}, "run_times": ["melt and quench of 2 cells with the learned potential PET-MAD, 64 runs (164 atoms): 3,337 to 7,454 s each on 4 vCPUs (AMD EPYC).", "r²SCAN relaxation in our DFT code, 128 runs (164 atoms): 127 to 736 s each on 16 vCPUs (AMD EPYC, Intel Xeon).", "HSE06 single point in our DFT code, 4 runs (164 atoms): 388 to 731 s each on 16 vCPUs (AMD EPYC, Intel Xeon)."]}